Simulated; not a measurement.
{"formula": "Ba2Ni(PO4)2", "space_group": "P2_1/c", "property": "infrared spectrum", "method": {"name": "r²SCAN+U (U = 2.4 eV on Ni), from the harmonic vibrations at Γ and the Born charges, with those charges from Berry phases, and with the electronic permittivity in HSE06", "program": "dft", "known_error": "In our tests of r²SCAN on 200 measured infrared and Raman lines of 41 crystals, half of the frequencies were within 1.6% and nine in ten within 7%, soft ones worst, but no intensity was compared with a measurement; none of those tests was on a magnet."}, "notes": ["In our tests HSE06's electronic permittivity was 5% below the measured one in MnO, and 7 to 25% below PBEsol+U's in four oxides.", "By symmetry, the optical modes are 39Ag + 39Bg, seen in Raman spectra alone; and 38Au + 37Bu, seen in infrared spectra alone.", "Only a few kinds of bond are examined in naming a mode's motion, so it may also stretch others.", "The lines are at their harmonic, transverse frequencies. Stability away from Γ wasn't calculated. Intensities are areas, averaged over directions and for a mole of the formula as it's written. A relative one has the largest as 100, and is null where symmetry forbids the line. Brackets give the direction of the field that is absorbed. Only the main shares of the kinetic energy are given.", "The remaining notes are on the crystal's structure and ground state.", "In our tests on oxides of divalent Mn or Ni, the gap in r²SCAN with a U was mostly too narrow, by up to 1.8 eV.", "r²SCAN+U can choose the wrong magnetic order, or give one to a crystal that really has none."], "caution": "Some of these results are doubtful; see the notes after them.", "values": {"infrared_active_lines": 75, "strongest_line_cm-1": 999, "its_intensity_km_per_mol": 1561, "total_intensity_km_per_mol": 7952, "highest_polar_longitudinal_frequency_cm-1": 1169, "lines": [{"frequency_cm-1": 6, "symmetry": "Bg", "relative_intensity": null, "raman_active": true, "kinetic_energy": "O 62%, Ba 27%"}, {"frequency_cm-1": 27, "symmetry": "Bu (⊥ b)", "relative_intensity": 6, "raman_active": false, "kinetic_energy": "O 63%, Ba 31%"}, {"frequency_cm-1": 28, "symmetry": "Au (∥ b)", "relative_intensity": 0, "raman_active": false, "kinetic_energy": "O 57%, Ba 27%"}, {"frequency_cm-1": 52, "symmetry": "Au (∥ b)", "relative_intensity": 0, "raman_active": false, "kinetic_energy": "Ba 64%, O 19%"}, {"frequency_cm-1": 54, "symmetry": "Ag", "relative_intensity": null, "raman_active": true, "kinetic_energy": "Ba 86%"}, {"frequency_cm-1": 56, "symmetry": "Bg", "relative_intensity": null, "raman_active": true, "kinetic_energy": "Ba 78%"}, {"frequency_cm-1": 57, "symmetry": "Bu (⊥ b)", "relative_intensity": 0, "raman_active": false, "kinetic_energy": "Ba 65%, O 19%"}, {"frequency_cm-1": 59, "symmetry": "Ag", "relative_intensity": null, "raman_active": true, "kinetic_energy": "Ba 71%, O 18%"}, {"frequency_cm-1": 68, "symmetry": "Ag", "relative_intensity": null, "raman_active": true, "kinetic_energy": "Ba 64%, O 27%"}, {"frequency_cm-1": 69, "symmetry": "Au (∥ b)", "relative_intensity": 0, "raman_active": false, "kinetic_energy": "Ba 81%"}, {"frequency_cm-1": 72, "symmetry": "Bg", "relative_intensity": null, "raman_active": true, "kinetic_energy": "Ba 84%"}, {"frequency_cm-1": 74, "symmetry": "Au (∥ b)", "relative_intensity": 1, "raman_active": false, "kinetic_energy": "Ba 81%"}, {"frequency_cm-1": 75, "symmetry": "Bu (⊥ b)", "relative_intensity": 0, "raman_active": false, "kinetic_energy": "Ba 77%, O 21%"}, {"frequency_cm-1": 80, "symmetry": "Bg", "relative_intensity": null, "raman_active": true, "kinetic_energy": "Ba 84%"}, {"frequency_cm-1": 80, "symmetry": "Ag", "relative_intensity": null, "raman_active": true, "kinetic_energy": "Ba 68%, O 22%"}, {"frequency_cm-1": 87, "symmetry": "Ag", "relative_intensity": null, "raman_active": true, "kinetic_energy": "Ba 60%, O 28%"}, {"frequency_cm-1": 89, "symmetry": "Bu (⊥ b)", "relative_intensity": 2, "raman_active": false, "kinetic_energy": "O 55%, Ba 24%"}, {"frequency_cm-1": 91, "symmetry": "Ag", "relative_intensity": null, "raman_active": true, "kinetic_energy": "Ba 66%, O 23%"}, {"frequency_cm-1": 91, "symmetry": "Au (∥ b)", "relative_intensity": 2, "raman_active": false, "kinetic_energy": "Ba 57%, O 24%"}, {"frequency_cm-1": 94, "symmetry": "Bg", "relative_intensity": null, "raman_active": true, "kinetic_energy": "Ba 63%, O 27%"}, {"frequency_cm-1": 95, "symmetry": "Ag", "relative_intensity": null, "raman_active": true, "kinetic_energy": "O 46%, Ba 29%"}, {"frequency_cm-1": 97, "symmetry": "Au (∥ b)", "relative_intensity": 0, "raman_active": false, "kinetic_energy": "O 53%, Ba 30%"}, {"frequency_cm-1": 98, "symmetry": "Bu (⊥ b)", "relative_intensity": 2, "raman_active": false, "kinetic_energy": "Ba 75%"}, {"frequency_cm-1": 101, "symmetry": "Bg", "relative_intensity": null, "raman_active": true, "kinetic_energy": "Ba 80%"}, {"frequency_cm-1": 108, "symmetry": "Au (∥ b)", "relative_intensity": 0, "raman_active": false, "kinetic_energy": "Ba 78%"}, {"frequency_cm-1": 111, "symmetry": "Ag", "relative_intensity": null, "raman_active": true, "kinetic_energy": "Ba 73%, O 16%"}, {"frequency_cm-1": 112, "symmetry": "Bu (⊥ b)", "relative_intensity": 4, "raman_active": false, "kinetic_energy": "O 40%, Ba 33%"}, {"frequency_cm-1": 119, "symmetry": "Au (∥ b)", "relative_intensity": 3, "raman_active": false, "kinetic_energy": "Ba 50%, O 36%"}, {"frequency_cm-1": 123, "symmetry": "Bg", "relative_intensity": null, "raman_active": true, "kinetic_energy": "Ba 56%, O 26%"}, {"frequency_cm-1": 128, "symmetry": "Bg", "relative_intensity": null, "raman_active": true, "kinetic_energy": "O 54%, Ba 26%"}, {"frequency_cm-1": 130, "symmetry": "Au (∥ b)", "relative_intensity": 0, "raman_active": false, "kinetic_energy": "O 45%, Ba 25%, Ni 19%"}, {"frequency_cm-1": 137, "symmetry": "Bu (⊥ b)", "relative_intensity": 0, "raman_active": false, "kinetic_energy": "Ba 74%, O 21%"}, {"frequency_cm-1": 139, "symmetry": "Ag", "relative_intensity": null, "raman_active": true, "kinetic_energy": "O 44%, Ni 25%, P 18%"}, {"frequency_cm-1": 142, "symmetry": "Bu (⊥ b)", "relative_intensity": 1, "raman_active": false, "kinetic_energy": "Ba 53%, O 30%"}, {"frequency_cm-1": 150, "symmetry": "Ag", "relative_intensity": null, "raman_active": true, "kinetic_energy": "O 55%, Ni 24%"}, {"frequency_cm-1": 150, "symmetry": "Bg", "relative_intensity": null, "raman_active": true, "kinetic_energy": "O 46%, Ni 22%, Ba 21%"}, {"frequency_cm-1": 152, "symmetry": "Au (∥ b)", "relative_intensity": 0, "raman_active": false, "kinetic_energy": "O 53%, Ni 20%, P 17%"}, {"frequency_cm-1": 155, "symmetry": "Bu (⊥ b)", "relative_intensity": 8, "raman_active": false, "kinetic_energy": "O 65%, Ba 20%"}, {"frequency_cm-1": 156, "symmetry": "Bg", "relative_intensity": null, "raman_active": true, "kinetic_energy": "Ni 42%, O 41%"}, {"frequency_cm-1": 166, "symmetry": "Bg", "relative_intensity": null, "raman_active": true, "kinetic_energy": "O 56%, P 22%", "motion": "shifts PO₄ groups"}, {"frequency_cm-1": 171, "symmetry": "Au (∥ b)", "relative_intensity": 5, "raman_active": false, "kinetic_energy": "O 73%, Ni 17%"}, {"frequency_cm-1": 171, "symmetry": "Ag", "relative_intensity": null, "raman_active": true, "kinetic_energy": "O 56%, Ni 19%"}, {"frequency_cm-1": 171, "symmetry": "Bg", "relative_intensity": null, "raman_active": true, "kinetic_energy": "O 47%, Ni 27%, Ba 15%"}, {"frequency_cm-1": 175, "symmetry": "Bu (⊥ b)", "relative_intensity": 3, "raman_active": false, "kinetic_energy": "O 53%, Ni 36%"}, {"frequency_cm-1": 183, "symmetry": "Au (∥ b)", "relative_intensity": 3, "raman_active": false, "kinetic_energy": "O 57%, Ni 24%"}, {"frequency_cm-1": 185, "symmetry": "Ag", "relative_intensity": null, "raman_active": true, "kinetic_energy": "O 79%", "motion": "turns PO₄ groups"}, {"frequency_cm-1": 186, "symmetry": "Bu (⊥ b)", "relative_intensity": 0, "raman_active": false, "kinetic_energy": "O 50%, Ni 24%, Ba 19%"}, {"frequency_cm-1": 187, "symmetry": "Ag", "relative_intensity": null, "raman_active": true, "kinetic_energy": "O 70%"}, {"frequency_cm-1": 190, "symmetry": "Bg", "relative_intensity": null, "raman_active": true, "kinetic_energy": "O 71%"}, {"frequency_cm-1": 196, "symmetry": "Au (∥ b)", "relative_intensity": 5, "raman_active": false, "kinetic_energy": "O 72%"}, {"frequency_cm-1": 199, "symmetry": "Bu (⊥ b)", "relative_intensity": 0, "raman_active": false, "kinetic_energy": "O 67%, Ni 17%"}, {"frequency_cm-1": 200, "symmetry": "Bg", "relative_intensity": null, "raman_active": true, "kinetic_energy": "O 72%"}, {"frequency_cm-1": 200, "symmetry": "Ag", "relative_intensity": null, "raman_active": true, "kinetic_energy": "O 78%"}, {"frequency_cm-1": 202, "symmetry": "Ag", "relative_intensity": null, "raman_active": true, "kinetic_energy": "O 54%, Ni 29%"}, {"frequency_cm-1": 210, "symmetry": "Bg", "relative_intensity": null, "raman_active": true, "kinetic_energy": "O 67%"}, {"frequency_cm-1": 219, "symmetry": "Bu (⊥ b)", "relative_intensity": 1, "raman_active": false, "kinetic_energy": "O 75%, P 22%"}, {"frequency_cm-1": 219, "symmetry": "Au (∥ b)", "relative_intensity": 5, "raman_active": false, "kinetic_energy": "O 67%"}, {"frequency_cm-1": 223, "symmetry": "Ag", "relative_intensity": null, "raman_active": true, "kinetic_energy": "O 60%, Ni 25%"}, {"frequency_cm-1": 224, "symmetry": "Bu (⊥ b)", "relative_intensity": 3, "raman_active": false, "kinetic_energy": "O 72%"}, {"frequency_cm-1": 226, "symmetry": "Bg", "relative_intensity": null, "raman_active": true, "kinetic_energy": "O 64%, P 17%"}, {"frequency_cm-1": 226, "symmetry": "Au (∥ b)", "relative_intensity": 1, "raman_active": false, "kinetic_energy": "O 74%"}, {"frequency_cm-1": 228, "symmetry": "Ag", "relative_intensity": null, "raman_active": true, "kinetic_energy": "O 77%, P 17%"}, {"frequency_cm-1": 233, "symmetry": "Au (∥ b)", "relative_intensity": 3, "raman_active": false, "kinetic_energy": "O 83%", "motion": "turns PO₄ groups"}, {"frequency_cm-1": 234, "symmetry": "Bu (⊥ b)", "relative_intensity": 3, "raman_active": false, "kinetic_energy": "O 81%", "motion": "turns PO₄ groups"}, {"frequency_cm-1": 235, "symmetry": "Bg", "relative_intensity": null, "raman_active": true, "kinetic_energy": "O 82%", "motion": "turns PO₄ groups"}, {"frequency_cm-1": 242, "symmetry": "Au (∥ b)", "relative_intensity": 0, "raman_active": false, "kinetic_energy": "O 81%", "motion": "turns PO₄ groups"}, {"frequency_cm-1": 243, "symmetry": "Bg", "relative_intensity": null, "raman_active": true, "kinetic_energy": "O 66%, Ni 22%"}, {"frequency_cm-1": 245, "symmetry": "Ag", "relative_intensity": null, "raman_active": true, "kinetic_energy": "O 56%, Ni 33%"}, {"frequency_cm-1": 247, "symmetry": "Bu (⊥ b)", "relative_intensity": 8, "raman_active": false, "kinetic_energy": "O 66%, Ni 17%"}, {"frequency_cm-1": 250, "symmetry": "Bu (⊥ b)", "relative_intensity": 4, "raman_active": false, "kinetic_energy": "O 76%, Ni 18%", "motion": "turns PO₄ groups"}, {"frequency_cm-1": 253, "symmetry": "Ag", "relative_intensity": null, "raman_active": true, "kinetic_energy": "O 62%, Ni 25%"}, {"frequency_cm-1": 257, "symmetry": "Au (∥ b)", "relative_intensity": 3, "raman_active": false, "kinetic_energy": "O 71%, Ni 21%", "motion": "turns PO₄ groups"}, {"frequency_cm-1": 267, "symmetry": "Bu (⊥ b)", "relative_intensity": 12, "raman_active": false, "kinetic_energy": "O 49%, Ni 40%"}, {"frequency_cm-1": 279, "symmetry": "Bg", "relative_intensity": null, "raman_active": true, "kinetic_energy": "O 57%, Ni 31%"}, {"frequency_cm-1": 281, "symmetry": "Au (∥ b)", "relative_intensity": 0, "raman_active": false, "kinetic_energy": "Ni 41%, O 34%, P 21%"}, {"frequency_cm-1": 286, "symmetry": "Ag", "relative_intensity": null, "raman_active": true, "kinetic_energy": "O 78%, P 15%"}, {"frequency_cm-1": 288, "symmetry": "Bg", "relative_intensity": null, "raman_active": true, "kinetic_energy": "O 46%, Ni 38%", "motion": "stretches Ni–O"}, {"frequency_cm-1": 290, "symmetry": "Bg", "relative_intensity": null, "raman_active": true, "kinetic_energy": "O 71%, P 19%"}, {"frequency_cm-1": 291, "symmetry": "Ag", "relative_intensity": null, "raman_active": true, "kinetic_energy": "O 50%, Ni 36%", "motion": "stretches Ni–O"}, {"frequency_cm-1": 292, "symmetry": "Bu (⊥ b)", "relative_intensity": 13, "raman_active": false, "kinetic_energy": "O 48%, Ni 40%", "motion": "stretches Ni–O"}, {"frequency_cm-1": 293, "symmetry": "Au (∥ b)", "relative_intensity": 0, "raman_active": false, "kinetic_energy": "O 47%, Ni 39%", "motion": "stretches Ni–O"}, {"frequency_cm-1": 407, "symmetry": "Ag", "relative_intensity": null, "raman_active": true, "kinetic_energy": "O 97%", "motion": "bends PO₄ groups"}, {"frequency_cm-1": 409, "symmetry": "Au (∥ b)", "relative_intensity": 0, "raman_active": false, "kinetic_energy": "O 98%", "motion": "bends PO₄ groups"}, {"frequency_cm-1": 413, "symmetry": "Bu (⊥ b)", "relative_intensity": 0, "raman_active": false, "kinetic_energy": "O 98%", "motion": "bends PO₄ groups"}, {"frequency_cm-1": 416, "symmetry": "Bg", "relative_intensity": null, "raman_active": true, "kinetic_energy": "O 99%", "motion": "bends PO₄ groups"}, {"frequency_cm-1": 422, "symmetry": "Ag", "relative_intensity": null, "raman_active": true, "kinetic_energy": "O 98%", "motion": "bends PO₄ groups"}, {"frequency_cm-1": 424, "symmetry": "Bg", "relative_intensity": null, "raman_active": true, "kinetic_energy": "O 97%", "motion": "bends PO₄ groups"}, {"frequency_cm-1": 426, "symmetry": "Au (∥ b)", "relative_intensity": 0, "raman_active": false, "kinetic_energy": "O 97%", "motion": "bends PO₄ groups"}, {"frequency_cm-1": 426, "symmetry": "Ag", "relative_intensity": null, "raman_active": true, "kinetic_energy": "O 97%", "motion": "bends PO₄ groups"}, {"frequency_cm-1": 429, "symmetry": "Au (∥ b)", "relative_intensity": 0, "raman_active": false, "kinetic_energy": "O 97%", "motion": "bends PO₄ groups"}, {"frequency_cm-1": 429, "symmetry": "Bu (⊥ b)", "relative_intensity": 0, "raman_active": false, "kinetic_energy": "O 97%", "motion": "bends PO₄ groups"}, {"frequency_cm-1": 434, "symmetry": "Bg", "relative_intensity": null, "raman_active": true, "kinetic_energy": "O 96%", "motion": "bends PO₄ groups"}, {"frequency_cm-1": 438, "symmetry": "Bu (⊥ b)", "relative_intensity": 0, "raman_active": false, "kinetic_energy": "O 96%", "motion": "bends PO₄ groups"}, {"frequency_cm-1": 456, "symmetry": "Ag", "relative_intensity": null, "raman_active": true, "kinetic_energy": "O 98%", "motion": "bends PO₄ groups"}, {"frequency_cm-1": 459, "symmetry": "Bg", "relative_intensity": null, "raman_active": true, "kinetic_energy": "O 97%", "motion": "bends PO₄ groups"}, {"frequency_cm-1": 467, "symmetry": "Au (∥ b)", "relative_intensity": 0, "raman_active": false, "kinetic_energy": "O 96%", "motion": "bends PO₄ groups"}, {"frequency_cm-1": 469, "symmetry": "Bu (⊥ b)", "relative_intensity": 0, "raman_active": false, "kinetic_energy": "O 97%", "motion": "bends PO₄ groups"}, {"frequency_cm-1": 546, "symmetry": "Bu (⊥ b)", "relative_intensity": 16, "raman_active": false, "kinetic_energy": "O 76%, P 24%", "motion": "bends PO₄ groups"}, {"frequency_cm-1": 548, "symmetry": "Au (∥ b)", "relative_intensity": 5, "raman_active": false, "kinetic_energy": "O 75%, P 24%", "motion": "bends PO₄ groups"}, {"frequency_cm-1": 549, "symmetry": "Ag", "relative_intensity": null, "raman_active": true, "kinetic_energy": "O 75%, P 24%", "motion": "bends PO₄ groups"}, {"frequency_cm-1": 551, "symmetry": "Au (∥ b)", "relative_intensity": 0, "raman_active": false, "kinetic_energy": "O 80%, P 20%", "motion": "bends PO₄ groups"}, {"frequency_cm-1": 556, "symmetry": "Ag", "relative_intensity": null, "raman_active": true, "kinetic_energy": "O 78%, P 21%", "motion": "bends PO₄ groups"}, {"frequency_cm-1": 556, "symmetry": "Bg", "relative_intensity": null, "raman_active": true, "kinetic_energy": "O 79%, P 21%", "motion": "bends PO₄ groups"}, {"frequency_cm-1": 559, "symmetry": "Bu (⊥ b)", "relative_intensity": 5, "raman_active": false, "kinetic_energy": "O 78%, P 22%", "motion": "bends PO₄ groups"}, {"frequency_cm-1": 563, "symmetry": "Au (∥ b)", "relative_intensity": 11, "raman_active": false, "kinetic_energy": "O 73%, P 26%", "motion": "bends PO₄ groups"}, {"frequency_cm-1": 563, "symmetry": "Bg", "relative_intensity": null, "raman_active": true, "kinetic_energy": "O 76%, P 24%", "motion": "bends PO₄ groups"}, {"frequency_cm-1": 564, "symmetry": "Bu (⊥ b)", "relative_intensity": 0, "raman_active": false, "kinetic_energy": "O 72%, P 27%", "motion": "bends PO₄ groups"}, {"frequency_cm-1": 564, "symmetry": "Ag", "relative_intensity": null, "raman_active": true, "kinetic_energy": "O 76%, P 24%", "motion": "bends PO₄ groups"}, {"frequency_cm-1": 567, "symmetry": "Bg", "relative_intensity": null, "raman_active": true, "kinetic_energy": "O 80%, P 19%", "motion": "bends PO₄ groups"}, {"frequency_cm-1": 573, "symmetry": "Au (∥ b)", "relative_intensity": 1, "raman_active": false, "kinetic_energy": "O 76%, P 23%", "motion": "bends PO₄ groups"}, {"frequency_cm-1": 573, "symmetry": "Bu (⊥ b)", "relative_intensity": 11, "raman_active": false, "kinetic_energy": "O 75%, P 24%", "motion": "bends PO₄ groups"}, {"frequency_cm-1": 576, "symmetry": "Bg", "relative_intensity": null, "raman_active": true, "kinetic_energy": "O 77%, P 22%", "motion": "bends PO₄ groups"}, {"frequency_cm-1": 577, "symmetry": "Ag", "relative_intensity": null, "raman_active": true, "kinetic_energy": "O 76%, P 24%", "motion": "bends PO₄ groups"}, {"frequency_cm-1": 578, "symmetry": "Bu (⊥ b)", "relative_intensity": 1, "raman_active": false, "kinetic_energy": "O 80%, P 19%", "motion": "bends PO₄ groups"}, {"frequency_cm-1": 584, "symmetry": "Bg", "relative_intensity": null, "raman_active": true, "kinetic_energy": "O 78%, P 21%", "motion": "bends PO₄ groups"}, {"frequency_cm-1": 584, "symmetry": "Au (∥ b)", "relative_intensity": 0, "raman_active": false, "kinetic_energy": "O 75%, P 24%", "motion": "bends PO₄ groups"}, {"frequency_cm-1": 585, "symmetry": "Bu (⊥ b)", "relative_intensity": 13, "raman_active": false, "kinetic_energy": "O 77%, P 22%", "motion": "bends PO₄ groups"}, {"frequency_cm-1": 587, "symmetry": "Ag", "relative_intensity": null, "raman_active": true, "kinetic_energy": "O 77%, P 23%", "motion": "bends PO₄ groups"}, {"frequency_cm-1": 597, "symmetry": "Au (∥ b)", "relative_intensity": 0, "raman_active": false, "kinetic_energy": "O 82%, P 18%", "motion": "bends PO₄ groups"}, {"frequency_cm-1": 603, "symmetry": "Ag", "relative_intensity": null, "raman_active": true, "kinetic_energy": "O 80%, P 19%", "motion": "bends PO₄ groups"}, {"frequency_cm-1": 606, "symmetry": "Bg", "relative_intensity": null, "raman_active": true, "kinetic_energy": "O 79%, P 20%", "motion": "bends PO₄ groups"}, {"frequency_cm-1": 933, "symmetry": "Bu (⊥ b)", "relative_intensity": 0, "raman_active": false, "kinetic_energy": "O 99%", "motion": "stretches P–O symmetrically"}, {"frequency_cm-1": 933, "symmetry": "Bg", "relative_intensity": null, "raman_active": true, "kinetic_energy": "O 99%", "motion": "stretches P–O symmetrically"}, {"frequency_cm-1": 934, "symmetry": "Ag", "relative_intensity": null, "raman_active": true, "kinetic_energy": "O 96%", "motion": "stretches P–O symmetrically"}, {"frequency_cm-1": 934, "symmetry": "Au (∥ b)", "relative_intensity": 5, "raman_active": false, "kinetic_energy": "O 96%", "motion": "stretches P–O symmetrically"}, {"frequency_cm-1": 939, "symmetry": "Bu (⊥ b)", "relative_intensity": 4, "raman_active": false, "kinetic_energy": "O 97%", "motion": "stretches P–O symmetrically"}, {"frequency_cm-1": 939, "symmetry": "Au (∥ b)", "relative_intensity": 0, "raman_active": false, "kinetic_energy": "O 97%", "motion": "stretches P–O symmetrically"}, {"frequency_cm-1": 944, "symmetry": "Ag", "relative_intensity": null, "raman_active": true, "kinetic_energy": "O 97%", "motion": "stretches P–O symmetrically"}, {"frequency_cm-1": 944, "symmetry": "Bg", "relative_intensity": null, "raman_active": true, "kinetic_energy": "O 97%", "motion": "stretches P–O symmetrically"}, {"frequency_cm-1": 967, "symmetry": "Au (∥ b)", "relative_intensity": 77, "raman_active": false, "kinetic_energy": "O 61%, P 39%", "motion": "stretches P–O antisymmetrically"}, {"frequency_cm-1": 968, "symmetry": "Ag", "relative_intensity": null, "raman_active": true, "kinetic_energy": "O 61%, P 39%", "motion": "stretches P–O antisymmetrically"}, {"frequency_cm-1": 982, "symmetry": "Bu (⊥ b)", "relative_intensity": 19, "raman_active": false, "kinetic_energy": "O 57%, P 43%", "motion": "stretches P–O antisymmetrically"}, {"frequency_cm-1": 993, "symmetry": "Bg", "relative_intensity": null, "raman_active": true, "kinetic_energy": "O 58%, P 42%", "motion": "stretches P–O antisymmetrically"}, {"frequency_cm-1": 999, "symmetry": "Bu (⊥ b)", "relative_intensity": 100, "raman_active": false, "kinetic_energy": "O 57%, P 43%", "motion": "stretches P–O antisymmetrically"}, {"frequency_cm-1": 1001, "symmetry": "Ag", "relative_intensity": null, "raman_active": true, "kinetic_energy": "O 58%, P 42%", "motion": "stretches P–O antisymmetrically"}, {"frequency_cm-1": 1003, "symmetry": "Au (∥ b)", "relative_intensity": 0, "raman_active": false, "kinetic_energy": "O 58%, P 42%", "motion": "stretches P–O antisymmetrically"}, {"frequency_cm-1": 1004, "symmetry": "Bg", "relative_intensity": null, "raman_active": true, "kinetic_energy": "O 57%, P 43%", "motion": "stretches P–O antisymmetrically"}, {"frequency_cm-1": 1008, "symmetry": "Bu (⊥ b)", "relative_intensity": 55, "raman_active": false, "kinetic_energy": "O 59%, P 41%", "motion": "stretches P–O antisymmetrically"}, {"frequency_cm-1": 1008, "symmetry": "Ag", "relative_intensity": null, "raman_active": true, "kinetic_energy": "O 57%, P 43%", "motion": "stretches P–O antisymmetrically"}, {"frequency_cm-1": 1009, "symmetry": "Au (∥ b)", "relative_intensity": 7, "raman_active": false, "kinetic_energy": "O 56%, P 44%", "motion": "stretches P–O antisymmetrically"}, {"frequency_cm-1": 1012, "symmetry": "Bg", "relative_intensity": null, "raman_active": true, "kinetic_energy": "O 56%, P 44%", "motion": "stretches P–O antisymmetrically"}, {"frequency_cm-1": 1014, "symmetry": "Au (∥ b)", "relative_intensity": 12, "raman_active": false, "kinetic_energy": "O 57%, P 43%", "motion": "stretches P–O antisymmetrically"}, {"frequency_cm-1": 1015, "symmetry": "Bu (⊥ b)", "relative_intensity": 14, "raman_active": false, "kinetic_energy": "O 56%, P 44%", "motion": "stretches P–O antisymmetrically"}, {"frequency_cm-1": 1022, "symmetry": "Ag", "relative_intensity": null, "raman_active": true, "kinetic_energy": "O 56%, P 44%", "motion": "stretches P–O antisymmetrically"}, {"frequency_cm-1": 1028, "symmetry": "Au (∥ b)", "relative_intensity": 4, "raman_active": false, "kinetic_energy": "O 57%, P 43%", "motion": "stretches P–O antisymmetrically"}, {"frequency_cm-1": 1032, "symmetry": "Bg", "relative_intensity": null, "raman_active": true, "kinetic_energy": "O 56%, P 44%", "motion": "stretches P–O antisymmetrically"}, {"frequency_cm-1": 1032, "symmetry": "Ag", "relative_intensity": null, "raman_active": true, "kinetic_energy": "O 58%, P 42%", "motion": "stretches P–O antisymmetrically"}, {"frequency_cm-1": 1040, "symmetry": "Bu (⊥ b)", "relative_intensity": 14, "raman_active": false, "kinetic_energy": "O 58%, P 42%", "motion": "stretches P–O antisymmetrically"}, {"frequency_cm-1": 1059, "symmetry": "Bg", "relative_intensity": null, "raman_active": true, "kinetic_energy": "O 59%, P 41%", "motion": "stretches P–O antisymmetrically"}, {"frequency_cm-1": 1103, "symmetry": "Ag", "relative_intensity": null, "raman_active": true, "kinetic_energy": "O 58%, P 42%", "motion": "stretches P–O antisymmetrically"}, {"frequency_cm-1": 1106, "symmetry": "Bg", "relative_intensity": null, "raman_active": true, "kinetic_energy": "O 58%, P 42%", "motion": "stretches P–O antisymmetrically"}, {"frequency_cm-1": 1135, "symmetry": "Bu (⊥ b)", "relative_intensity": 30, "raman_active": false, "kinetic_energy": "O 61%, P 39%", "motion": "stretches P–O antisymmetrically"}, {"frequency_cm-1": 1166, "symmetry": "Au (∥ b)", "relative_intensity": 0, "raman_active": false, "kinetic_energy": "O 60%, P 40%", "motion": "stretches P–O antisymmetrically"}]}, "structure": {"cell": {"a": 5.325, "b": 8.826, "c": 16.908, "beta": 107.63}, "sites": [["Ba", "4e", 0.029, 0.1536, 0.2699], ["Ba", "4e", 0.1786, 0.7044, 0.981], ["Ni", "4e", 0.4081, 0.0105, 0.1335], ["P", "4e", 0.1902, 0.0851, 0.9214], ["P", "4e", 0.4185, 0.113, 0.6665], ["O", "4e", 0.0946, 0.6349, 0.6265], ["O", "4e", 0.2269, 0.0848, 0.0141], ["O", "4e", 0.2433, 0.0291, 0.5892], ["O", "4e", 0.2407, 0.5711, 0.3873], ["O", "4e", 0.2921, 0.6141, 0.8335], ["O", "4e", 0.3095, 0.2233, 0.1666], ["O", "4e", 0.3874, 0.1939, 0.8999], ["O", "4e", 0.3918, 0.0315, 0.7447]], "relaxed_in": "r²SCAN+U (U = 2.4 eV on Ni)", "starting_structure": "a measured one from the Crystallography Open Database"}, "ground_state": {"method": "r²SCAN+U", "program": "dft", "energy_above_hull_meV_per_atom": 19, "magnetic_order": "antiferromagnetic"}, "notes_on_the_results": {"notes": ["The Born charges, as means over directions and each element's atoms, are 2.71 for Ba, 2.16 for Ni, 3.39 for P and −1.80 for O. A line's dipole needn't follow from the mean Born charges, since their principal values run from −2.92 to −1.05 for O.", "The polar mode at 27 cm⁻¹ is so soft that a small error in the forces would move it far.", "The lowest vibration at Γ, at 6 cm⁻¹, is too near zero to tell whether the crystal would distort."]}, "run_times": {"this_property": ["r²SCAN+U finite-difference Γ-point phonons with their ground state (104 atoms, 9 k-points, spin-polarised): 79 min on 16 vCPUs (AMD EPYC).", "r²SCAN+U single point with Berry-phase polarisation, 79 runs (104 atoms, 18 k-points, spin-polarised): 67 s to 3.6 min each on 16 vCPUs (AMD EPYC), summing to 3.9 h.", "HSE06 single point (104 atoms, 4 k-points, spin-polarised): 4.6 min on 16 vCPUs (AMD EPYC).", "HSE06 DFPT permittivity and Born charges with their ground state (104 atoms, 4 k-points, further k-points of its own for the field's response, spin-polarised): 44 min on 32 vCPUs (AMD EPYC).", "Together these used 108 vCPU-hours."]}}